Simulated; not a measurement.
{"formula": "Zr3SnO8", "space_group": "P-43m", "property": "refractive index and optical absorption", "method": {"name": "r²SCAN by independent particles, moved to HSE06's gap, without excitons, local fields, phonons or spin–orbit coupling", "program": "dft", "known_error": "In our tests on 54 crystals with direct gaps over 1.2 eV, it missed the refractive index measured below the gap by 3% on average, while Abbe numbers were about a quarter too high, and absorption near the edge was often only half the measured."}, "notes": ["The remaining notes are on the crystal's structure and ground state.", "The gap in r²SCAN is typically 20 to 30% too narrow, by our tests."], "structure": {"cell": {"a": 5.128}, "sites": [["Zr", "3c", 0, 0.5, 0.5], ["Sn", "1a", 0, 0, 0], ["O", "4e", 0.2219, 0.2219, 0.2219], ["O", "4e", 0.711, 0.711, 0.711]], "relaxed_in": "r²SCAN", "starting_structure": "a calculated one from the Alexandria database"}, "values": {"refractive_index_at_long_wavelengths": 2.13, "electronic_permittivity": 4.54, "refractive_index_at_589_nm": 2.17, "abbe_number": 39, "onset_of_direct_absorption_at_1_per_μm_eV": 5.84, "onset_above_band_gap_eV": 0.06, "onset_of_direct_absorption_at_10_per_μm_eV": 5.98, "direct_absorption_at_589_nm_per_μm": 0, "efficiency_of_an_ideal_solar_cell_0.5_μm_thick_by_direct_absorption_percent": 0.0}, "ground_state": {"method": "r²SCAN", "program": "dft", "energy_above_hull_meV_per_atom": 48, "magnetic_order": "none"}, "notes_on_the_results": {"notes": ["Every transition is moved up by 1.14 eV, which makes the least direct gap 5.82 eV, as in HSE06. The band gap in HSE06 is 5.78 eV, and without phonons nothing is absorbed between the two.", "The transition across r²SCAN's least direct gap, at Γ, is weak: its Kane energy 2|p|²/m is 0.40 eV, as a mean over polarisations. Several states lie at each end, and the Kane energy is summed over those at one end. The first transition at that point whose mean Kane energy is 1 eV or more lies 0.13 eV higher.", "Up to 13 eV, the mean ε₂, smoothed, has peaks of 6.8 at 6.9 eV, 6.8 at 8.7 eV and 9.3 at 9.6 eV.", "The onsets share the error of HSE06's gap. In our tests on crystals other than halides to which it gave 4 to 6 eV, HSE06 missed 14 measured band gaps by 0.4 eV on average, nearly always too narrow, and 28 edges of absorption by as much, either way."]}, "run_times": {"this_property": ["HSE06 single point with band energies (12 atoms, 54 k-points, bands at 2 k-points): 15 s on 16 vCPUs (Intel Xeon).", "r²SCAN single point with independent-particle optics, 2 runs (12 atoms, 128 k-points): 7 s (1 k-point for the optics, 37 empty bands) and 51 s (47 empty bands) on 4 vCPUs (AMD EPYC).", "Together these used 7.9 vCPU-minutes."]}}